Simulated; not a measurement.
{"formula": "TiVO3", "space_group": "R3c", "property": "orbital make-up of the electronic states", "method": {"name": "r²SCAN+U (U = 1.4 eV on Ti and 1 eV on V), with Löwdin's projections of the states", "program": "our DFT code", "known_error": "In our tests on eleven compounds of Cr to Ni, VASP's U, which acts on other orbitals than our DFT code's, gave the d states 1 to 9 points more of the valence edge, in one made the lowest empty state another band's, and moved the d states' centre up by up to 0.4 eV and the anion's p down by up to 0.6 in the five where those were compared, while another choice of orbitals often changes a share by 10 to 60% of itself."}, "notes": ["Our DFT code projects the states on free atoms' orbitals, made orthogonal by Löwdin's method, and our own script averages over energy, so counts and shares are approximate.", "A shell's centre is the mean energy of the middle 80% of its filled states, over all its element's atoms, and its marks are the means around their 10% and 90% points. Its count includes its share of the bonds, so a formally empty shell has one too.", "What a shell has below the lowest energy that is counted, as in the 2s bands of N, O and F, is left out, so its count can be short.", "Energies are from the valence-band top, and states are counted down to −12 eV. A shell may have gaps between its marks, so its centre is a mean and needn't be a level. Weight in a distant band can pull a mark far out, and the centre too.", "The U lowers the filled states of the shell that it acts on and raises the empty ones, so these figures depend on its size.", "The shares of the highest filled and the lowest empty state are means over any states that are degenerate with them. Those within 0.3 eV can differ, since a flatter band nearby can outweigh that state.", "The rest of the states lies in shells that aren't named, such as most elements' outer s, or in no orbital, as between the atoms. Most metals' empty p shells aren't projected on, so their neighbours' counts and shares take in part of that weight.", "The remaining notes are on the crystal's structure and ground state.", "In our tests on oxides, the gap in r²SCAN with a U missed measured ones by 0.5 eV on average, and was about as often too wide as too narrow.", "r²SCAN+U can choose the wrong magnetic order, or give one to a crystal that really has none."], "caution": "The crystal's structure or ground state is in some doubt; see the notes after the results.", "values": {"filled_shells": {"Ti 3d": {"electrons_per_atom": 2.0, "centre_eV": -5.41, "lower_mark_eV": -7.2, "upper_mark_eV": -0.6}, "V 3d": {"electrons_per_atom": 3.4, "centre_eV": -1.73, "lower_mark_eV": -6.3, "upper_mark_eV": -0.3}, "O 2p": {"electrons_per_atom": 5.0, "centre_eV": -5.4, "lower_mark_eV": -7.1, "upper_mark_eV": -3.8}}, "shares_within_0.3_eV_of_the_valence_band_top_percent": {"V 3d": 77, "O 2p": 13, "Ti 3d": 9, "the rest": 1}, "shares_within_0.3_eV_of_the_conduction_band_bottom_percent": {"Ti 3d": 82, "V 3d": 11, "O 2p": 6, "the rest": 2}, "shares_of_the_highest_filled_state_percent": {"V 3d": 87, "O 2p": 11, "the rest": 2}, "shares_of_the_lowest_empty_state_percent": {"Ti 3d": 92, "V 3d": 4, "O 2p": 3, "the rest": 1}}, "structure": {"cell": {"a": 5.079, "c": 13.973}, "sites": [["Ti", "6a", 0, 0, 0], ["V", "6a", 0, 0, 0.2003], ["O", "18b", 0.0122, 0.3689, 0.2685]], "relaxed_in": "r²SCAN+U (U = 1.4 eV on Ti and 1 eV on V)", "starting_structure": "a calculated one from the Materials Project"}, "ground_state": {"method": "r²SCAN+U", "program": "our DFT code", "energy_above_hull_meV_per_atom": 16, "magnetic_order": "antiferromagnetic"}, "notes_on_the_results": {"notes": ["The remaining notes are on the crystal's structure and ground state.", "The crystal lies 16 meV per atom above another structure of this formula, one from the Materials Project in space group R-3."]}, "run_times": {"this_property": ["Our DFT code, r²SCAN+U single point with density of states (10 atoms, 7×7×7 k-mesh, 13×13×13 k-mesh for the density of states, spin-polarised): 45 s on 16 vCPUs (AMD EPYC)."]}}